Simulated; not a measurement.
{"formula": "InSb", "space_group": "F-43m", "property": "the elastic constants, and the bulk, shear and Young's moduli", "method": {"name": "small strains, starting from the crystal as relaxed in rev-vdW-DF2", "program": "VASP 6.6.1", "run_in": "rev-vdW-DF2", "as_run": ["VASP strained the relaxed crystal, in rev-vdW-DF2."], "in_general": "The cell is strained slightly along each independent direction, its atoms are relaxed, and the elastic constants are read from the stresses, in the ground state's own method and magnetic order. The moduli are Hill's means for a dense polycrystal at 0 K. They say how a perfect crystal gives at first, and nothing of when it yields or breaks. Our DFT code, VASP or ABINIT gives the forces and stresses, and our own scripts fit the constants to them. Outside our DFT code they also relax the atoms, and they correct VASP's stress for its cutoff."}, "notes": ["VASP strained the relaxed crystal, in rev-vdW-DF2."], "structure": {"cell": {"a": 6.586}, "sites": [["In", "4a", 0, 0, 0], ["Sb", "4c", 0.25, 0.25, 0.25]], "relaxed_in": "rev-vdW-DF2", "starting_structure": "a measured one from the Crystallography Open Database"}, "values": {"bulk_modulus_in_GPa": 39, "shear_modulus_in_GPa": 19, "Young's_modulus_in_GPa": 49}, "notes_on_the_results": {"notes": ["Elastic constants in GPa (atoms relaxed under strains of about 2%): C₁₁ = 55.5, C₁₂ = 30.2, C₄₄ = 25.5.", "A polycrystal, by Hill's mean: bulk modulus 38.6 GPa, shear modulus 19.2 GPa, Young's modulus 49.5 GPa, Poisson's ratio 0.29."]}, "run_times": {"this_calculation": ["The learned potential PET-OMat, finite-difference Hessian to precondition DFT's relaxation, 2 runs (2 atoms): 9 to 10 s each on 4 vCPUs (AMD EPYC).", "VASP, rev-vdW-DF2 relaxation in a fixed cell for the elastic constants, 2 runs (2 atoms, 18×18×18 k-mesh, 3 steps): 3.8 to 5.1 min each on 16 vCPUs (AMD EPYC).", "Together these used 2.4 vCPU-hours."]}}